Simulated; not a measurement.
{"formula": "Sr2Fe2P2N", "space_group": "C2/m", "property": "orbital make-up of the electronic states", "method": {"name": "r²SCAN, with Löwdin's projections of the states", "program": "our DFT code", "known_error": "In our tests on 61 crystals, our DFT code and VASP agreed within 0.05 eV on a centre and 1 point on a share nine times in ten, but another choice of orbitals often changes a share by 10 to 60% of itself, and typically moves a centre by 0.1 eV, or by 0.3 for an early metal's d and 0.7 for a metal's p."}, "notes": ["Our DFT code projects the states on free atoms' orbitals, made orthogonal by Löwdin's method, and our own script averages over energy, so counts and shares are approximate.", "A shell's centre is the mean energy of the middle 80% of its filled states, over all its element's atoms, and its marks are the means around their 10% and 90% points. Its count includes its share of the bonds, so a formally empty shell has one too.", "What a shell has below the lowest energy that is counted, as in the 2s bands of N, O and F, is left out, so its count can be short.", "Energies are from the valence-band top, and states are counted down to −12 eV. A shell may have gaps between its marks, so its centre is a mean and needn't be a level. Weight in a distant band can pull a mark far out, and the centre too.", "The shares of the highest filled and the lowest empty state are means over any states that are degenerate with them. Those within 0.3 eV can differ, since a flatter band nearby can outweigh that state.", "The rest of the states lies in shells that aren't named, such as most elements' outer s, or in no orbital, as between the atoms. Most metals' empty p shells aren't projected on, so their neighbours' counts and shares take in part of that weight.", "The empty d shell of Sr is projected on for the shares, and not for the counts.", "The d shell of Sr is wide enough to take in part of the neighbours' states, so its weight in the filled states can be too high.", "The remaining notes are on the crystal's structure and ground state.", "r²SCAN's large moments can open a gap in a chalcogenide or pnictide of Fe, Co or Ni that is really a metal, as FeSe is, though a real gap may also be over twice as wide.", "r²SCAN can choose the wrong magnetic order, or give one to a crystal that really has none."], "caution": "The crystal's structure or ground state is in some doubt; see the notes after the results.", "values": {"filled_shells": {"Fe 3d": {"electrons_per_atom": 6.6, "centre_eV": -3.08, "lower_mark_eV": -5.0, "upper_mark_eV": -0.7}, "P 3p": {"electrons_per_atom": 4.4, "centre_eV": -2.99, "lower_mark_eV": -4.8, "upper_mark_eV": -0.9}, "N 2p": {"electrons_per_atom": 4.5, "centre_eV": -3.56, "lower_mark_eV": -5.5, "upper_mark_eV": -1.4}}, "shares_within_0.3_eV_of_the_valence_band_top_percent": {"Fe 3d": 54, "P 3p": 24, "Sr 4d": 8, "N 2p": 7, "the rest": 7}, "shares_within_0.3_eV_of_the_conduction_band_bottom_percent": {"Fe 3d": 50, "Sr 4d": 25, "P 3p": 10, "N 2p": 4, "the rest": 11}, "shares_of_the_highest_filled_state_percent": {"Fe 3d": 38, "P 3p": 38, "N 2p": 9, "Sr 4d": 8, "the rest": 8}, "shares_of_the_lowest_empty_state_percent": {"Fe 3d": 41, "Sr 4d": 31, "P 3p": 9, "N 2p": 4, "the rest": 15}}, "structure": {"cell": {"a": 11.197, "b": 3.865, "c": 7.058, "beta": 122.39}, "sites": [["Sr", "4i", 0.4461, 0, 0.698], ["Fe", "4i", 0.1843, 0, 0.069], ["P", "4i", 0.191, 0, 0.7409], ["N", "2a", 0, 0, 0]], "relaxed_in": "r²SCAN", "starting_structure": "a calculated one from the Alexandria database"}, "ground_state": {"method": "r²SCAN", "program": "our DFT code", "energy_above_hull_meV_per_atom": 0, "magnetic_order": "antiferromagnetic"}, "notes_on_the_results": {"notes": ["The remaining notes are on the crystal's structure and ground state.", "In its magnetic order, a distortion shifts atoms by up to 0.02 Å, which is averaged out in the structure that is given."]}, "run_times": {"this_property": ["Our DFT code, r²SCAN single point with density of states, 2 runs (28 atoms, 48 k-points, 336-point k-mesh for the density of states, spin-polarised): 87 to 90 s each on 16 vCPUs (AMD EPYC).", "Of these, the runs added for the analysis of the shells (methods run: r²SCAN) used 24 vCPU-minutes.", "Of these, the runs added for the analysis of the band edges (methods run: r²SCAN) used 23 vCPU-minutes.", "A calculation may also rest on runs that weren't added for it."]}}